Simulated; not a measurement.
{"formula": "SrCa2V2O8", "space_group": "R-3", "property": "elastic stiffness", "method": {"name": "r²SCAN, from the stresses under strains of about 1% with the atoms relaxed, at 0 K", "program": "dft", "known_error": "In our tests of r²SCAN on semiconductors and insulators without moments, the bulk modulus was typically 6% from the measured one (167 crystals), and the shear modulus 4%, mostly too high (57)."}, "notes": ["The constants are the independent ones, in Voigt's notation, with x along a and y in the plane of a and b.", "The first three moduli are a polycrystal's, as Hill's means of Reuss's and Voigt's bounds, and they give the sound speeds and the Debye temperature. The hydrostatic bulk modulus is a single crystal's, in the limit of zero pressure. The minimum conductivity is Cahill's estimate of what vibrations alone would carry in the same solid fully disordered, at high temperature, and isn't the crystal's.", "An elastically stable crystal can still have unstable vibrations.", "The remaining notes are on the crystal's structure and ground state.", "In our tests on thirteen oxides of pentavalent V, the gap in r²SCAN was from 13% narrower than the measured one to 30% wider, and more often wider."], "values": {"bulk_modulus_GPa": 98.8, "shear_modulus_GPa": 42.8, "young_modulus_GPa": 112, "poisson_ratio": 0.31, "elastically_stable": true, "elastic_constants_GPa": {"C11": 141, "C12": 75.6, "C13": 65.5, "C33": 200, "C44": 52.2, "C14": -11.6, "C15": -3.2}, "density_g_per_cm3": 3.89, "hydrostatic_bulk_modulus_GPa": 98.0, "bulk_modulus_bounds_GPa": [98.0, 99.5], "shear_modulus_bounds_GPa": [39.8, 45.8], "universal_anisotropy_index": 0.77, "bulk_over_shear_modulus": 2.31, "young_moduli_along_x_y_z_GPa": [89.3, 89.3, 160], "linear_compressibilities_along_x_y_z_per_TPa": [3.87, 3.87, 2.47], "longitudinal_sound_speed_km_per_s": 6.33, "transverse_sound_speed_km_per_s": 3.32, "mean_sound_speed_km_per_s": 3.71, "debye_temperature_K": 469, "minimum_lattice_thermal_conductivity_W_per_m_K": 1.3}, "structure": {"cell": {"a": 5.518, "c": 19.304}, "sites": [["Sr", "3a", 0, 0, 0], ["Ca", "6c", 0, 0, 0.1988], ["V", "6c", 0, 0, 0.4084], ["O", "6c", 0, 0, 0.3213], ["O", "18f", 0.0032, 0.427, 0.2296]], "relaxed_in": "r²SCAN", "starting_structure": "a calculated one, made by putting other elements into a structure from the Materials Project or the Crystallography Open Database and relaxing it with the learned potential PET-OMat"}, "ground_state": {"method": "r²SCAN", "program": "dft", "energy_above_hull_meV_per_atom": 0, "magnetic_order": "none"}, "run_times": {"this_property": ["r²SCAN relaxation in a fixed cell for the elastic constants, 5 runs (13 atoms, 128 k-points): from 10 s (3 steps) to 19 s (5 steps) on 16 vCPUs (AMD EPYC), summing to 80 s."]}}